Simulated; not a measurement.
{"formula": "MgIn2SnAs4", "space_group": "I-42m", "property": "lattice thermal conductivity", "of": {"temperature_K": 600}, "method": {"name": "the phonons' Boltzmann equation with three-phonon, four-phonon and isotope scattering, and wave-like tunnelling between branches, on forces from r²SCAN+rVV10", "program": "The DFT code, phono3py 4.13 and FourPhonon 1.3, with our own scripts for the force constants", "known_error": "In our test of r²SCAN near 300 K on 44 crystals that are bonded in three dimensions, it lay typically 13% above single crystals' measured values and 50% above polycrystals', and one in ten was off by a factor of 2."}, "notes": ["The crystal is taken as perfectly ordered, and any mixing of its elements on one kind of site, as in a solid solution, would usually lower the conductivity, and greatly if their masses differ widely.", "The conductivity is a mean over directions, for the perfect lattice as it is at 0 K, whether or not that survives to this temperature.", "The force constants were fitted to the forces in 140 randomly displaced supercells, with Born charges found by perturbation theory with r²SCAN.", "The strongest bonds set the cubic forces' share, which says little of a loosely held atom.", "The carriers' medians are weighted by the heat that each mode carries, and that of the free path needn't be the product of the other two. These medians follow whichever modes still carry the heat, so more scattering can raise them.", "Branches are counted from the lowest at each wavevector.", "The phonons' mesh has 1,210 wavevectors, and a listed mode's share of the heat is that of all its equivalent wavevectors together. The modes nearest Γ also stand for the longer waves that the mesh misses, so their shares, and those of the lowest frequencies, depend on the mesh. The four-phonon rates are sampled at random, so the lifetime and share of a mode that is scattered mostly that way can be far off.", "Tunnelling between branches is in the conductivity, and is left out of the shares of the heat and of the medians. Tunnelling isn't calculated again for any figure in grains, with one isotope or without four-phonon scattering.", "The grains' walls are taken to scatter every phonon.", "Wavevectors q are in the reciprocal axes of the conventional cell.", "The values leave out spin–orbit coupling."], "caution": "The crystal's structure or ground state is in some doubt; see the notes after the results.", "values": {"conductivity_W_per_m_K": 5.5, "conductivity_by_axis_W_per_m_K": {"a": 5.5, "b": 5.5, "c": 5.5}, "isotopically_pure_conductivity_W_per_m_K": 5.5, "conductivity_in_100_nm_grains_W_per_m_K": 2.7, "lattice_thermal_diffusivity_mm2_per_s": 3.8, "isochoric_heat_capacity_MJ_per_m3_K": 1.47, "heat_carriers": {"median_free_path_nm": 130, "median_speed_km_per_s": 2.1, "median_lifetime_ps": 51, "percent_of_heat_capacity_that_carries_half_the_heat": 0.63}, "frequency_below_which_heat_is_carried_cm-1": {"50%": 32, "90%": 78}, "percent_of_heat_by_frequency_cm-1": {"0 to 20": 25, "20 to 40": 39, "40 to 60": 21, "60 to 80": 5, "80 to 100": 3, "100 to 120": 2, "over 120": 4}, "percent_of_heat_by_branch": {"1": 30, "2": 30, "3": 23, "4": 1, "5": 2, "6": 2, "7 to 24": 12}, "modes_that_carry_the_most_heat": [{"branch": 3, "at": "q = (1/11, 0, 1/5)", "equivalent_wavevectors": 8, "frequency_cm-1": 32, "speed_km_per_s": 4.1, "lifetime_ps": 71, "percent_of_heat": 4.4}, {"branch": 3, "at": "q = (1/11, 0, 0)", "equivalent_wavevectors": 4, "frequency_cm-1": 20, "speed_km_per_s": 3.9, "lifetime_ps": 140, "percent_of_heat": 4.2}, {"branch": 2, "at": "q = (1/11, 0, 0)", "equivalent_wavevectors": 4, "frequency_cm-1": 13, "speed_km_per_s": 2.5, "lifetime_ps": 300, "percent_of_heat": 3.7}, {"branch": 1, "at": "q = (1/11, 0, 0)", "equivalent_wavevectors": 4, "frequency_cm-1": 12, "speed_km_per_s": 2.4, "lifetime_ps": 270, "percent_of_heat": 3.1}, {"branch": 2, "at": "q = (1/11, 0, 1/5)", "equivalent_wavevectors": 8, "frequency_cm-1": 20, "speed_km_per_s": 2.5, "lifetime_ps": 110, "percent_of_heat": 2.6}, {"branch": 3, "at": "q = (1/11, 1/11, 0)", "equivalent_wavevectors": 4, "frequency_cm-1": 30, "speed_km_per_s": 4.1, "lifetime_ps": 86, "percent_of_heat": 2.6}, {"branch": 3, "at": "q = (1/11, 1/11, 1/5)", "equivalent_wavevectors": 8, "frequency_cm-1": 41, "speed_km_per_s": 4.2, "lifetime_ps": 42, "percent_of_heat": 2.4}, {"branch": 3, "at": "q = (0, 0, 1/5)", "equivalent_wavevectors": 2, "frequency_cm-1": 22, "speed_km_per_s": 3.9, "lifetime_ps": 120, "percent_of_heat": 2.1}], "heat_capacity_weighted_anharmonic_linewidth_percent_of_frequency": 2.2, "cubic_forces_at_classical_thermal_displacements_percent_of_harmonic": 26, "four_phonon_percent_of_heat_carrying_phonons_scattering": 23, "tunnelling_percent_of_conductivity": 2}, "structure": {"cell": {"a": 6.075, "c": 12.02}, "sites": [["Mg", "2a", 0, 0, 0], ["In", "4d", 0, 0.5, 0.25], ["Sn", "2b", 0, 0, 0.5], ["As", "8i", 0.2493, 0.2493, 0.1229]], "relaxed_in": "r²SCAN+rVV10", "starting_structure": "a calculated one, made by putting other elements into a structure from the Materials Project or the Crystallography Open Database and relaxing it with the learned potential PET-OMat"}, "ground_state": {"method": "r²SCAN+rVV10", "program": "dft", "energy_above_hull_meV_per_atom": 0, "magnetic_order": "none"}, "notes_on_the_results": {"notes": ["The conductivity would be 32% higher without four-phonon scattering, and 1% lower in the relaxation-time approximation.", "Our own correction for the longest sound waves, which phono3py's mesh samples poorly, gives 14% of the conductivity.", "A separate calculation of its harmonic spectrum, by frozen waves, found no imaginary mode at its own wavevectors.", "The remaining notes are on the crystal's structure and ground state.", "At its size, the gap in r²SCAN+rVV10 is typically 20 to 40% too narrow, by our tests, and can be under half the real one."]}, "run_times": {"this_property": ["Drawing of randomly displaced supercells: 1 s on 4 vCPUs (Intel Xeon).", "r²SCAN+rVV10 single point, 128 runs: from 6 s (24 atoms, 12 k-points) to 21 s (40 atoms, 16 k-points) on 16 vCPUs, summing to 23 min.", "r²SCAN+rVV10 single point, 16 runs (24 atoms, 9 k-points): 19 to 23 s each on 4 vCPUs, summing to 5.5 min.", "r²SCAN DFPT permittivity and Born charges with their ground state (8 atoms, 200 k-points, further k-points of its own for the field's response): 39 s on 16 vCPUs (AMD EPYC).", "phono3py and FourPhonon, phonon Boltzmann transport with three-phonon scattering and randomly sampled four-phonon processes, after a fit of force constants to given forces (8 atoms, 1,210 three-phonon q-points): 3.0 min on 16 vCPUs (Intel Xeon).", "Together these used 7.4 vCPU-hours."]}}